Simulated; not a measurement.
{"formula": "Sc3MgRu2", "space_group": "P4/mmm", "property": "phonon spectrum", "method": {"name": "harmonic phonons by finite displacements in r²SCAN", "program": "The DFT code for the forces and phonopy 4.13 for the interpolation, with our own scripts for the force constants and sums", "known_error": "In our tests on crystals that r²SCAN makes metals without moments, the entropy at 298 K was typically 2% from the measured one and at worst 13% too low (13 crystals), the highest optical frequency at Γ, without any longitudinal shift, typically 4% and at worst 14% (14), and the zone's boundary wasn't tested."}, "notes": ["The force constants are from frozen waves at 12 distinct wavevectors, on a superlattice that is at least 12 Å across.", "The electrons are smeared by 0.15 eV, which weakens any anomaly that comes from the Fermi surface.", "The sums over the modes are given whether or not the crystal survives to each temperature, and leave out anharmonicity, thermal expansion and the electrons' part.", "The k-points can move a metal's low modes far: in our tests a denser mesh raised one by half in one metal, and made a large imaginary one real in another.", "An instability that the Fermi surface causes between the calculated wavevectors could be missed, as could a weak one to a uniform strain.", "The Debye temperature is that of a Debye spectrum with the same mean frequency, and can lie far from the usual one, which rests on the sound waves.", "The dispersion's lines are in the reciprocal axes of the conventional cell, and run from Γ up to the wave that doubles the primitive cell. A point with * is interpolated, which is least sure for the lowest branches, and can make a real mode imaginary."], "structure": {"cell": {"a": 3.243, "c": 10.778}, "sites": [["Sc", "1a", 0, 0, 0], ["Sc", "2g", 0, 0, 0.2852], ["Mg", "1d", 0.5, 0.5, 0.5], ["Ru", "2h", 0.5, 0.5, 0.1528]], "relaxed_in": "r²SCAN", "starting_structure": "a calculated one from the Materials Project"}, "values": {"has_imaginary_modes": false, "highest_frequency_cm-1": 315, "optical_frequencies_at_gamma_cm-1": [86, 86, 110, 110, 124, 163, 175, 175, 184, 184, 206, 206, 244, 257, 315], "frequencies_at_zone_boundary_cm-1": {"Z": [43, 43, 45, 52, 52, 112, 134, 134, 156, 156, 173, 193, 193, 205, 205, 220, 280, 307], "R": [114, 126, 131, 132, 142, 146, 153, 153, 158, 167, 174, 180, 221, 231, 258, 268, 277, 300], "X": [114, 127, 132, 141, 144, 144, 153, 156, 157, 166, 177, 186, 198, 244, 248, 275, 285, 295], "M": [153, 161, 161, 162, 172, 172, 176, 211, 211, 213, 215, 246, 246, 253, 253, 253, 253, 271], "A": [158, 159, 162, 162, 170, 170, 170, 203, 212, 212, 220, 244, 244, 252, 252, 253, 253, 267]}, "dispersion_cm-1": {"(ζ, 0, 0)": {"ζ = 0": [0, 0, 0, 86, 86, 110, 110, 124, 163, 175, 175, 184, 184, 206, 206, 244, 257, 315], "ζ = 1/8*": [29, 35, 76, 91, 93, 106, 115, 148, 166, 174, 182, 183, 199, 202, 215, 241, 256, 309], "ζ = 1/4": [65, 72, 104, 106, 110, 129, 133, 171, 175, 175, 179, 191, 200, 212, 239, 249, 263, 295], "ζ = 3/8*": [102, 103, 115, 127, 137, 144, 151, 162, 165, 175, 178, 190, 199, 230, 246, 273, 282, 286], "ζ = 1/2": [114, 127, 132, 141, 144, 144, 153, 156, 157, 166, 177, 186, 198, 244, 248, 275, 285, 295]}, "(ζ, ζ, 0)": {"ζ = 0": [0, 0, 0, 86, 86, 110, 110, 124, 163, 175, 175, 184, 184, 206, 206, 244, 257, 315], "ζ = 1/8*": [49, 67, 90, 94, 102, 104, 133, 158, 168, 179, 185, 192, 200, 212, 213, 238, 254, 304], "ζ = 1/4": [90, 114, 117, 137, 138, 153, 171, 176, 177, 200, 209, 209, 212, 225, 229, 243, 243, 283], "ζ = 3/8*": [132, 146, 150, 163, 166, 167, 181, 192, 200, 202, 225, 235, 239, 243, 244, 247, 248, 273], "ζ = 1/2": [153, 161, 161, 162, 172, 172, 176, 211, 211, 213, 215, 246, 246, 253, 253, 253, 253, 271]}, "(0, 0, ζ)": {"ζ = 0": [0, 0, 0, 86, 86, 110, 110, 124, 163, 175, 175, 184, 184, 206, 206, 244, 257, 315], "ζ = 1/8*": [11, 11, 16, 81, 81, 114, 114, 122, 165, 172, 172, 186, 186, 206, 206, 238, 262, 314], "ζ = 1/4*": [23, 23, 30, 71, 71, 118, 122, 122, 166, 166, 168, 189, 189, 206, 206, 230, 270, 312], "ζ = 3/8*": [34, 34, 41, 60, 60, 114, 130, 130, 159, 159, 171, 192, 192, 205, 205, 223, 277, 308], "ζ = 1/2": [43, 43, 45, 52, 52, 112, 134, 134, 156, 156, 173, 193, 193, 205, 205, 220, 280, 307]}}, "density_of_states": {"bin_width_cm-1": 20, "percent_of_modes": [0, 1, 1, 2, 3, 7, 8, 12, 16, 11, 10, 8, 10, 6, 3, 1]}, "mean_frequency_cm-1": 184, "mean_frequency_by_element_cm-1": {"Sc": 206, "Mg": 189, "Ru": 147}, "debye_temperature_of_the_mean_frequency_K": 353, "widest_gap_cm-1": 0, "zero_point_energy_meV_per_atom": 34.2, "vibrational_free_energy_meV_per_atom": {"50 K": 34, "100 K": 31, "200 K": 15, "298 K": -11, "600 K": -135, "1000 K": -358}, "vibrational_entropy_J_per_K_mol_atoms": {"50 K": 1.9, "100 K": 8.6, "200 K": 21.3, "298 K": 30.3, "600 K": 47.1, "1000 K": 59.7}, "isochoric_heat_capacity_J_per_K_mol_atoms": {"50 K": 5.0, "100 K": 14.5, "200 K": 21.4, "298 K": 23.2, "600 K": 24.5, "1000 K": 24.8}, "isochoric_specific_heat_at_298_K_J_per_g_K": 0.386, "mean_on_site_force_constant_N_per_m": {"Sc": 122, "Mg": 54, "Ru": 140}, "rms_displacement_along_one_axis_at_298_K_Å": {"Sc": 0.082, "Mg": 0.106, "Ru": 0.075}, "rms_displacement_along_one_axis_at_0_K_Å": {"Sc": 0.046, "Mg": 0.062, "Ru": 0.036}, "rms_displacement_by_axis_at_298_K_Å": {"Sc": {"c": 0.085, "perpendicular to c": 0.081}, "Mg": {"c": 0.106, "perpendicular to c": 0.105}, "Ru": {"c": 0.087, "perpendicular to c": 0.068}}}, "ground_state": {"method": "r²SCAN", "program": "dft", "energy_above_hull_meV_per_atom": 0, "magnetic_order": "none"}, "notes_on_the_results": {"notes": ["The zone's boundary is listed only where a wave doubles the cell. The softest mode there has 66% of its kinetic energy on Ru and 34% on Sc, and moves the atoms mostly perpendicular to c. Sc moves furthest.", "The spectrum has no gap wider than 6 cm⁻¹."]}, "run_times": {"this_property": ["r²SCAN single point (6 atoms, 1,024 k-points): 20 s on 4 vCPUs (AMD EPYC).", "r²SCAN single point, 40 runs: from 21 s (6 atoms, 1,024 k-points) to 2.4 min (24 atoms, 256 k-points) on 16 vCPUs (AMD EPYC), summing to 47 min.", "phonopy, phonon spectrum and thermal properties from given force constants (6 atoms): 1 s on 4 vCPUs (AMD EPYC).", "phonopy, phonon density of states from given force constants (6 atoms): 1 s on 4 vCPUs (AMD EPYC).", "phonopy, phonon dispersion from given force constants (6 atoms): 1 s on 4 vCPUs (AMD EPYC).", "Together these used 13 vCPU-hours."]}}